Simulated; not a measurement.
{"formula": "Ge3As4", "space_group": "P-43m", "property": "Bader charges", "method": {"name": "r²SCAN, with Bader's analysis of the density", "program": "our DFT code", "known_error": "In our tests on over 100 crystals, our DFT code's and VASP's mean charges of an element differed by 0.01 e in the median, and by about 0.3 e at most, in perchlorates, where our DFT code's match a calculation with all the electrons."}, "notes": ["A Bader charge is not an oxidation state: in a salt it's usually smaller, and in an alloy it also counts how the atoms share the space.", "Our own script averages the atoms' charges, and gives any maximum of the density on a bond between two like atoms of a non-metal or metalloid to those atoms."], "caution": "The crystal's structure or ground state is in some doubt; see the notes after the results.", "structure": {"cell": {"a": 5.463}, "sites": [["Ge", "3c", 0, 0.5, 0.5], ["As", "4e", 0.2207, 0.2207, 0.2207]], "relaxed_in": "r²SCAN", "starting_structure": "a calculated one from the Materials Project"}, "values": {"mean_charges_e": {"Ge": 0.41, "As": -0.31}, "mean_basin_volumes_Å3": {"Ge": 19.9, "As": 25.8}}, "ground_state": {"method": "r²SCAN", "program": "our DFT code", "energy_above_hull_meV_per_atom": 56, "magnetic_order": "none"}, "notes_on_the_results": {"notes": ["The remaining notes are on the crystal's structure and ground state.", "In r²SCAN, a gap as narrow as this crystal's is often half the real one, or less."]}, "run_times": {"this_property": ["Our DFT code, r²SCAN single point with Bader charges (7 atoms, 256 k-points): 9 s on 4 vCPUs (AMD EPYC)."]}}